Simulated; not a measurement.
{"material": "Hf0.5Zr0.5O2 with Ga on 6.25% of the cation sites and compensating vacancies on 1.56% of the O sites, as a (001) film at 0% biaxial strain", "series": ["Hf0.5Zr0.5O2 with 2 X on cation sites and 1 anion vacancy, in a cell of 32 formula units, as a (001) film at 0% strain: the element X changes", "Fluorite oxides with 2 Ga on cation sites and 1 anion vacancy, in a cell of 32 formula units, as a (001) film at 0% strain: the host changes", "Hf0.5Zr0.5O2 with 2n Ga on cation sites and n anion vacancies, in a cell of 32 formula units, as a (001) film at 0% strain: the number n changes", "Hf0.5Zr0.5O2 with 2 Ga on cation sites and 1 anion vacancy, in a cell of 32 formula units, as a (001) film: the strain changes"], "method": "Plane-wave PAW DFT in our DFT code, with static nuclei, in a neutral periodic cell of 32 formula units, Hf15Zr15Ga2O63. Structures were searched with the learned potential PET-MAD, which also proposed the steps, and relaxed on r²SCAN+rVV10's forces at the k-point (¼, ¼, ¼). Values in r²SCAN, PBEsol and LDA are each relaxed again in that functional, on its own lattice, and HSE06's are single points on the r²SCAN+rVV10 structures. Energies, gaps and charges are taken on four k-points that include Γ, after a search for lower electronic states, which also tries spin in the main method, and in the others if the gap is narrow. A gap is between the last filled and the first empty level there, a defect's included. The smooth cutoff is centred at 570 eV, or 510 eV in HSE06. The film is a bulk cell with no surfaces, whose plane is held at this strain from the same composition's stress-free polar phase (positive is tensile). It can stretch and shear out of that plane. The polar phase's long axis is a, its polar and spacer layers alternate along b, and its polar axis is c. Space groups are those of the pure oxides. The starting state was tested for a plateau by relaxing its atoms further, towards 0.001 eV/Å, and then its cell if they moved, and any fall of over 0.5 meV per formula unit was kept. The reversed states and any minimum on a route weren't tested so. The cations are in one fixed quasi-random arrangement. Coordinations are Hoppe's effective ones, with their weighted bond lengths. The dopants' and vacancies' sites aren't searched again in the reversed state, so it can differ in energy. Uniform reversal is a climbing elastic band on which the rows of anions along c are held in step, as is the ions' net shift along a and b. The atoms are otherwise free. A barrier is its top over the starting state. That top wasn't tested for a second unstable direction, so a lower way may lie beside it. The polarisation is half the charge that a reversal moves along c, by Berry phases. Those phases, and the images' and the reversed state's energies, are at (¼, ¼, ¼). The steepest slope is the field along c at which the band's own path would run downhill throughout. Nothing is relaxed in a field, so it only estimates the intrinsic coercive field. Real films switch by nuclei and moving walls, at lower fields. The free path holds no atoms, and its barrier depends on the cell's size. It was searched with PET-MAD, on which its way between the saddles rests. The other methods have only the saddle that is highest in the main one.", "known_errors": ["The checks against measurements give mean differences, for r²SCAN+rVV10 unless another method is named. Our marks were set beforehand. A value's is in brackets, and changes between compositions or stresses have to be within 50% of their size, with 80% going the right way.", "The polarisation by the tetragonal route, against spontaneous ones inferred from Y-doped HfO2 films: 12% off on 3 values (mark 20%). This met our marks.", "That polarisation, against √3 times the remanent one of (111) HfO2 films with Ce, Y or Zr: 2.1 times as large on 5 values (mark 20%); the changes are 46% off; 2 of 2 go the right way. This missed our marks. A remanent value counts only the part of a film that is polar and switches.", "The steepest slope of a uniform reversal's energy against its polarisation, on the route where it's least, against the coercive fields along c of (111) HfO2 films with Ce, Y or Zr: 7.7 times as large on 5 values (mark 50%). This missed our marks. Films switch by nuclei and moving walls.", "Barriers have no measured values. Other dopants weren't checked, nor the effects of vacancies or strain.", "VASP's r²SCAN+rVV10 differs by 4% on 22 barriers (of 74 meV per formula unit on average).", "In undoped crystals, on 24 barriers (of 106 meV per formula unit on average), the differences from the RPA are 5% for r²SCAN+rVV10, 7% for r²SCAN, 5% for PBEsol, 9% for LDA and 12% for HSE06.", "The free path is searched twice, the second time harder, and the lower sound one is kept. ", "Our DFT code warns that the Berry phases' mesh is coarse, but 2×2×4 k-points changed 15 polarisations by 0.3% at most.", "Another quasi-random arrangement of the dopants changed 48 uniform barriers by 11% on average, and 37 meV per formula unit at most."], "doubts": ["Some of these results are doubtful; see the notes after them."], "starting_state": {"r²SCAN+rVV10": {"a_b_c_A": [5.243, 5.027, 5.06], "angles_deg": [90.2, 90.2, 90.0], "volume_per_cation_site_A3": 33.34, "by_element": {"Ga": {"coordination": 5.0, "bond_A": 1.965, "bader_charge_e": 2.01}, "Hf": {"coordination": 6.7, "bond_A": 2.128, "bader_charge_e": 2.73}, "Zr": {"coordination": 6.5, "bond_A": 2.136, "bader_charge_e": 2.69}, "O": {"coordination": 3.3, "bond_A": 2.122, "bader_charge_e": -1.35}}, "mean_anion_shifts_from_fluorite_A": {"tetragonal_along_a": 0.351, "polar_along_c": 0.247, "antipolar_along_c": 0.25}, "mean_stress_in_the_plane_GPa": 0.0}, "gap_eV": {"r²SCAN+rVV10": 4.02, "HSE06": 5.14}}, "uniform_reversal": {"by the tetragonal structure": {"motion": "The threefold oxygens go back through their fluorite sites, and the same layers end polar.", "barrier_meV_per_formula_unit": {"r²SCAN+rVV10": 45.4, "r²SCAN": 44.1, "PBEsol": 42.9, "LDA": 45.3, "HSE06": 41.0}, "polarisation_uC_per_cm2": {"r²SCAN+rVV10": 45.0, "r²SCAN": 42.7, "PBEsol": 46.0, "LDA": 48.1}, "steepest_slope_as_a_field_there_and_back_MV_per_cm": {"r²SCAN+rVV10": [7.3, 4.6], "r²SCAN": [12.8, 5.1], "PBEsol": [7.1, 4.7], "LDA": [7.0, 4.1]}, "reversed_state's_energy_meV_per_formula_unit": {"r²SCAN+rVV10": 35.8, "r²SCAN": 33.7, "PBEsol": 32.8, "LDA": 36.8}, "r²SCAN+rVV10": {"tetragonal_minimum": "yes", "anions'_mean_travel_against_the_cations_A": 0.485, "effective_charge_of_an_anion_over_that_travel_e": -1.96, "images": {"charge_switched_uC_per_cm2": [0.0, 6.3, 13.1, 19.8, 26.9, 35.5, 44.9, 53.9, 63.6, 74.1, 78.7, 84.1, 90.0], "energy_meV_per_formula_unit": [0.0, 4.6, 14.2, 23.4, 26.7, 23.2, 20.1, 25.8, 38.2, 45.6, 44.2, 39.3, 35.8], "largest_force_left_eV_per_A": 0.03}}, "top": {"r²SCAN+rVV10": {"a_b_c_A": [5.243, 5.027, 5.075], "angles_deg": [90.1, 89.2, 90.0], "volume_per_cation_site_A3": 33.44, "by_element": {"Ga": {"coordination": 4.6, "bond_A": 1.947, "bader_charge_e": 2.01}, "Hf": {"coordination": 6.3, "bond_A": 2.116, "bader_charge_e": 2.73}, "Zr": {"coordination": 6.2, "bond_A": 2.121, "bader_charge_e": 2.68}, "O": {"coordination": 3.1, "bond_A": 2.109, "bader_charge_e": -1.35}}, "mean_anion_shifts_from_fluorite_A": {"tetragonal_along_a": 0.332, "polar_along_c": -0.148, "antipolar_along_c": -0.145}, "mean_stress_in_the_plane_GPa": -1.3}, "gap_eV": {"r²SCAN+rVV10": 4.05, "HSE06": 5.18}}}, "with the layers changing roles": {"motion": "The spacer layers turn polar as the polar ones turn into spacers. Halfway is the Pbcn structure, or the tetragonal one where the antipolar shift vanishes.", "barrier_meV_per_formula_unit": {"r²SCAN+rVV10": 41.8, "LDA": 41.6, "HSE06": 38.4}, "polarisation_uC_per_cm2": {"r²SCAN+rVV10": 45.3, "r²SCAN": 42.9, "PBEsol": 46.2, "LDA": 48.4}, "steepest_slope_as_a_field_there_and_back_MV_per_cm": {"r²SCAN+rVV10": [8.2, 5.9], "LDA": [7.6, 5.6]}, "reversed_state's_energy_meV_per_formula_unit": {"r²SCAN+rVV10": 21.4, "r²SCAN": 19.9, "PBEsol": 20.6, "LDA": 23.8}, "no_field": "In r²SCAN and PBEsol the band takes another way, or is too irregular for one.", "antipolar_shift_near_halfway_A": {"r²SCAN+rVV10": 0.02, "r²SCAN": 0.12, "PBEsol": 0.08, "LDA": 0.02}, "r²SCAN+rVV10": {"anions'_mean_travel_against_the_cations_A": 0.488, "effective_charge_of_an_anion_over_that_travel_e": -1.96, "images": {"charge_switched_uC_per_cm2": [0.0, 4.8, 9.7, 14.8, 19.8, 24.7, 29.5, 36.3, 45.4, 52.7, 58.5, 64.6, 70.3, 75.9, 81.0, 85.8, 90.6], "energy_meV_per_formula_unit": [0.0, 2.9, 9.6, 18.2, 25.8, 30.8, 32.3, 30.9, 30.5, 35.7, 40.1, 41.9, 40.2, 35.5, 29.3, 24.0, 21.4], "largest_force_left_eV_per_A": 0.06}}, "top": {"r²SCAN+rVV10": {"a_b_c_A": [5.243, 5.027, 5.069], "angles_deg": [89.8, 87.9, 90.0], "volume_per_cation_site_A3": 33.38, "by_element": {"Ga": {"coordination": 4.6, "bond_A": 1.938, "bader_charge_e": 2.01}, "Hf": {"coordination": 6.2, "bond_A": 2.115, "bader_charge_e": 2.73}, "Zr": {"coordination": 6.2, "bond_A": 2.126, "bader_charge_e": 2.69}, "O": {"coordination": 3.1, "bond_A": 2.109, "bader_charge_e": -1.35}}, "mean_anion_shifts_from_fluorite_A": {"tetragonal_along_a": 0.317, "polar_along_c": -0.095, "antipolar_along_c": 0.111}, "mean_stress_in_the_plane_GPa": -1.1}, "gap_eV": {"r²SCAN+rVV10": 4.09, "HSE06": 5.21}}}, "across the cation planes": {"motion": "The threefold oxygens go on through a plane of cations, by the Pbcm structure. That moves charge the opposite way to the other two routes.", "barrier_meV_per_formula_unit": {"r²SCAN+rVV10": 143.7, "r²SCAN": 158.2, "PBEsol": 144.0, "LDA": 139.1, "HSE06": 174.1}, "polarisation_uC_per_cm2": {"r²SCAN+rVV10": 71.1, "r²SCAN": 72.5, "PBEsol": 70.4, "LDA": 70.4}, "steepest_slope_as_a_field_there_and_back_MV_per_cm": {"r²SCAN+rVV10": [16.5, 14.5], "r²SCAN": [17.4, 15.4], "PBEsol": [16.6, 14.7], "LDA": [17.1, 15.3]}, "reversed_state's_energy_meV_per_formula_unit": {"r²SCAN+rVV10": 7.7, "r²SCAN": 7.2, "PBEsol": 6.5, "LDA": 7.2}, "r²SCAN+rVV10": {"anions'_mean_travel_against_the_cations_A": 0.745, "effective_charge_of_an_anion_over_that_travel_e": -2.02, "images": {"charge_switched_uC_per_cm2": [0.0, 7.5, 18.3, 33.1, 51.7, 73.0, 91.8, 108.9, 123.5, 134.8, 142.3], "energy_meV_per_formula_unit": [0.0, 8.6, 41.1, 85.2, 124.5, 143.6, 127.3, 89.5, 48.0, 16.9, 7.7], "largest_force_left_eV_per_A": 0.03}}, "top": {"r²SCAN+rVV10": {"a_b_c_A": [5.243, 5.027, 4.954], "volume_per_cation_site_A3": 32.65, "by_element": {"Ga": {"coordination": 5.1, "bond_A": 1.982, "bader_charge_e": 1.99}, "Hf": {"coordination": 6.3, "bond_A": 2.123, "bader_charge_e": 2.72}, "Zr": {"coordination": 6.2, "bond_A": 2.132, "bader_charge_e": 2.67}, "O": {"coordination": 3.1, "bond_A": 2.106, "bader_charge_e": -1.35}}, "mean_anion_shifts_from_fluorite_A": {"tetragonal_along_a": 0.366, "polar_along_c": 0.617, "antipolar_along_c": 0.617}, "mean_stress_in_the_plane_GPa": 2.1}, "gap_eV": {"r²SCAN+rVV10": 3.79, "HSE06": 4.87}}}}, "easiest_uniform_route": {"r²SCAN+rVV10": "with the layers changing roles", "LDA": "with the layers changing roles", "HSE06": "with the layers changing roles"}, "lowest_free_path_found": {"search": "PET-MAD relaxed 14 paths, towards 3 reversed states. The one that was kept, by its r²SCAN+rVV10 top, began as the route with the layers changing roles, taken as a moving front. It has 3 high summits in PET-MAD, of which r²SCAN+rVV10 refined 1.", "barrier_meV_per_formula_unit": {"r²SCAN+rVV10": 28.9, "r²SCAN": 26.5, "PBEsol": 27.8, "LDA": 29.6, "HSE06": 25.2}, "r²SCAN+rVV10": {"barrier_eV_per_cell": 0.92, "barrier_over_the_lowest_uniform_one": 0.69, "rows_of_oxygen_at_the_top": {"under a fifth of the way": 1, "on their way": 4, "over four fifths of the way": 11}}, "top": {"r²SCAN+rVV10": {"a_b_c_A": [5.243, 5.027, 5.074], "angles_deg": [89.9, 88.9, 90.0], "volume_per_cation_site_A3": 33.43, "by_element": {"Ga": {"coordination": 4.4, "bond_A": 1.92, "bader_charge_e": 2.0}, "Hf": {"coordination": 6.5, "bond_A": 2.124, "bader_charge_e": 2.73}, "Zr": {"coordination": 6.3, "bond_A": 2.127, "bader_charge_e": 2.68}, "O": {"coordination": 3.2, "bond_A": 2.113, "bader_charge_e": -1.35}}, "mean_anion_shifts_from_fluorite_A": {"tetragonal_along_a": 0.336, "polar_along_c": -0.161, "antipolar_along_c": 0.174}, "mean_stress_in_the_plane_GPa": -0.7}, "gap_eV": {"r²SCAN+rVV10": 4.03, "HSE06": 5.14}}}, "changes": {"from": "Hf0.5Zr0.5O2 with Ga on 6.25% of the cation sites and compensating vacancies on 1.56% of the O sites, stress-free", "the barrier to uniform reversal by the tetragonal structure, in meV per formula unit": {"r²SCAN+rVV10": 0.0, "r²SCAN": 1.6, "PBEsol": -0.2, "LDA": 1.0, "HSE06": 0.2, "methods_agree_on_the_sign": "too close to tell"}, "the barrier to uniform reversal with the layers changing roles, in meV per formula unit": {"HSE06": -2.0, "methods_agree_on_the_sign": "too close to tell among these, but there is no value in r²SCAN and PBEsol"}, "the barrier to uniform reversal across the cation planes, in meV per formula unit": {"r²SCAN+rVV10": 4.1, "r²SCAN": 5.2, "PBEsol": 3.9, "LDA": 3.0, "HSE06": 4.0, "methods_agree_on_the_sign": "yes"}, "the barrier on the lowest free path found, in meV per formula unit": {"r²SCAN+rVV10": -1.2, "r²SCAN": -1.8, "PBEsol": -1.4, "LDA": -1.3, "HSE06": -1.4, "methods_agree_on_the_sign": "too close to tell"}, "the polarisation that reverses by the tetragonal structure, in μC/cm²": {"r²SCAN+rVV10": 0.3, "r²SCAN": 0.4, "PBEsol": 0.4, "LDA": 0.2, "methods_agree_on_the_sign": "too close to tell"}, "the polarisation that reverses across the cation planes, in μC/cm²": {"r²SCAN+rVV10": -0.2, "r²SCAN": -0.2, "PBEsol": -0.2, "LDA": -0.1, "methods_agree_on_the_sign": "too close to tell"}}, "r²SCAN+rVV10_structure_at_the_top_with_the_layers_changing_roles": {"cell_A": [[10.487, 0.0, 0.0], [0.0, 10.054, 0.0], [0.371, 0.033, 10.132]], "fractional_positions": {"Ga": "0.9949 0.9960 0.0146; 0.2292 0.5101 0.2744", "Hf": "0.0122 0.9906 0.5281; 0.9938 0.2411 0.7738; 0.0129 0.4900 0.5195; 0.9941 0.7542 0.2633; 0.2611 0.2665 0.5208; 0.2591 0.7492 0.5118; 0.4964 0.2501 0.2767; 0.4891 0.2563 0.7829; 0.5097 0.4966 0.0323; 0.5132 0.4910 0.5274; 0.4945 0.7451 0.2738; 0.7380 0.9986 0.7721; 0.7568 0.2524 0.0245; 0.7621 0.2534 0.5256; 0.7560 0.7572 0.0262", "Zr": "0.9943 0.2412 0.2602; 0.0060 0.4972 0.0198; 0.9807 0.7449 0.7637; 0.2407 0.0136 0.2689; 0.2583 0.0197 0.7562; 0.2582 0.2759 0.0375; 0.2436 0.5055 0.7683; 0.2604 0.7511 0.0326; 0.5016 0.9947 0.0288; 0.5070 0.9909 0.5238; 0.4866 0.7504 0.7743; 0.7449 0.0004 0.2707; 0.7496 0.4989 0.2722; 0.7415 0.4954 0.7712; 0.7567 0.7543 0.5204", "O": "0.1551 0.1353 0.1402; 0.0841 0.1130 0.3808; 0.1601 0.1177 0.6196; 0.0844 0.0829 0.8716; 0.0999 0.3776 0.1468; 0.1624 0.3817 0.3978; 0.1062 0.3651 0.6486; 0.1478 0.3735 0.8970; 0.1598 0.6185 0.1386; 0.0832 0.6201 0.3791; 0.1564 0.6130 0.6237; 0.0926 0.6374 0.8849; 0.0988 0.8743 0.1095; 0.1512 0.8694 0.3913; 0.1083 0.8716 0.6646; 0.4055 0.1459 0.1308; 0.3394 0.1318 0.3854; 0.4073 0.1291 0.6419; 0.3297 0.1549 0.8813; 0.3523 0.4036 0.1629; 0.4143 0.3649 0.4147; 0.3573 0.3790 0.6553; 0.3990 0.3913 0.9056; 0.4168 0.6553 0.1141; 0.3366 0.6268 0.3695; 0.4065 0.6316 0.6292; 0.3327 0.6442 0.8761; 0.3511 0.8898 0.1484; 0.4024 0.8714 0.3980; 0.3538 0.8776 0.6399; 0.3783 0.8907 0.8935; 0.6542 0.1123 0.1279; 0.5870 0.1106 0.3788; 0.6631 0.1070 0.6245; 0.5798 0.1063 0.8754; 0.6057 0.3661 0.1502; 0.6579 0.3681 0.4007; 0.6066 0.3620 0.6505; 0.6459 0.3628 0.9003; 0.6596 0.6105 0.1271; 0.5888 0.6089 0.3781; 0.6602 0.6076 0.6249; 0.5815 0.6062 0.8730; 0.6013 0.8670 0.1471; 0.6494 0.8667 0.3968; 0.6036 0.8647 0.6487; 0.6424 0.8644 0.8986; 0.9059 0.1197 0.1214; 0.8357 0.1410 0.3736; 0.9122 0.1313 0.6284; 0.8304 0.1405 0.8715; 0.8543 0.3715 0.1477; 0.9070 0.3804 0.3960; 0.8582 0.3746 0.6506; 0.9008 0.3770 0.8984; 0.9073 0.6305 0.1292; 0.8382 0.6435 0.3714; 0.9047 0.6283 0.6256; 0.8347 0.6337 0.8796; 0.8472 0.8670 0.1578; 0.9046 0.8839 0.3989; 0.8537 0.8777 0.6488; 0.9010 0.8804 0.9036"}}, "notes_on_the_results": {"doubts": ["In r²SCAN the band with the layers changing roles settled on another way than in r²SCAN+rVV10, so its top (34.3 meV per formula unit) isn't counted as this route's barrier.", "In PBEsol the band with the layers changing roles settled on another way than in r²SCAN+rVV10, so its top (37.9 meV per formula unit) isn't counted as this route's barrier."]}, "run_times": ["tighter r²SCAN+rVV10 relaxations of the phases in our DFT code, 6 runs (95 atoms): 48 to 123 s each on 8 vCPUs (AMD EPYC, Intel Xeon).", "one route's r²SCAN+rVV10 relaxations and elastic bands in our DFT code, with starts and steps from PET-MAD, 3 runs (95 atoms): 716 to 2,546 s each on 8 vCPUs (AMD EPYC, Intel Xeon).", "a search for paths with PET-MAD, and its r²SCAN+rVV10 saddles in our DFT code, 2 runs (95 atoms): 1,108 to 2,798 s each on 16 vCPUs (AMD EPYC, Intel Xeon).", "r²SCAN+rVV10 single points in our DFT code, with a search for lower electronic states and Bader charges (95 atoms): 2,253 s on 8 vCPUs (AMD EPYC 9755).", "the phases, bands and saddle relaxed again in r²SCAN, in our DFT code, with steps from PET-MAD (95 atoms): 6,297 s on 8 vCPUs (Intel Xeon).", "tighter r²SCAN relaxations of the phases in our DFT code (95 atoms): 266 s on 8 vCPUs (AMD EPYC).", "r²SCAN single points in our DFT code, with a search for lower electronic states (95 atoms): 1,382 s on 8 vCPUs (AMD EPYC).", "the phases, bands and saddle relaxed again in PBEsol, in our DFT code, with steps from PET-MAD (95 atoms): 3,506 s on 8 vCPUs (Intel Xeon).", "tighter PBEsol relaxations of the phases in our DFT code (95 atoms): 214 s on 8 vCPUs (AMD EPYC).", "PBEsol single points in our DFT code, with a search for lower electronic states (95 atoms): 183 s on 8 vCPUs (AMD EPYC).", "the phases, bands and saddle relaxed again in LDA, in our DFT code, with steps from PET-MAD (95 atoms): 2,358 s on 8 vCPUs (Intel Xeon).", "tighter LDA relaxations of the phases in our DFT code (95 atoms): 200 s on 8 vCPUs (Intel Xeon).", "LDA single points in our DFT code, with a search for lower electronic states (95 atoms): 434 s on 8 vCPUs (Intel Xeon).", "HSE06 single points in our DFT code, with a search for lower electronic states (95 atoms): 3,113 s on 16 vCPUs (Intel Xeon).", "r²SCAN+rVV10 single points in our DFT code, with a search for lower electronic states and Berry phases (95 atoms): 2,142 s on 8 vCPUs (AMD EPYC).", "r²SCAN single points in our DFT code, with a search for lower electronic states and Berry phases (95 atoms): 1,914 s on 8 vCPUs (AMD EPYC).", "PBEsol single points in our DFT code, with a search for lower electronic states and Berry phases (95 atoms): 742 s on 8 vCPUs (AMD EPYC).", "LDA single points in our DFT code, with a search for lower electronic states and Berry phases (95 atoms): 403 s on 8 vCPUs (AMD EPYC)."]}